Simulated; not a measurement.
{"formula": "La2Zn3Ga4Al", "space_group": "P-4m2", "property": "optical response and colour of a metal", "method": {"name": "r²SCAN", "program": "dft", "known_error": "In our tests on 21 metals, its reflectance near 633 nm missed the measured one by 4 percentage points in the median, but by 19 to 28 in copper, TiN and AuAl₂, and in an earlier test by 38 in VN."}, "notes": ["The spectrum is that of independent particles, without local fields or spin–orbit coupling. The free electrons' damping isn't calculated, but taken as 0.1 eV. The transitions between bands are smeared by 0.1 eV, and their lifetimes, which would smooth peaks and dips, are left out.", "A reflectance is a flat surface's at normal incidence, and the colour is that of its mirror reflection in daylight. They and ε are means over polarisations. The film is free-standing and has that mean ε, and the sunlight is AM1.5G. The sphere is far smaller than the wavelength, and a value for a range is a mean over photon energy. The dip is the lowest clear local minimum from 390 to 750 nm, and its place is only rough.", "r²SCAN misplaces the f levels of La, so the transitions from or to them are unreliable.", "The lowest plasmon is taken as the first energy at which ε₁ rises through zero with an ε₂ under 2, or under 5 if that zero is sharp. The strongest peak of energy loss can lie far higher. Over 8 eV ε₁ often grazes zero, so the plasmon can be many eV wide, and another zero could have counted. Its energy hasn't been tested against measurement."], "structure": {"cell": {"a": 4.285, "c": 10.696}, "sites": [["La", "2g", 0, 0.5, 0.2523], ["Zn", "1a", 0, 0, 0], ["Zn", "2g", 0, 0.5, 0.6314], ["Ga", "1c", 0.5, 0.5, 0.5], ["Ga", "1d", 0, 0, 0.5], ["Ga", "2g", 0, 0.5, 0.8621], ["Al", "1b", 0.5, 0.5, 0]], "relaxed_in": "r²SCAN", "starting_structure": "a calculated one from the Alexandria database"}, "values": {"unscreened_plasma_energy_of_free_electrons_eV": 3.99, "least_unscreened_plasma_energy_over_polarisations_eV": 2.56, "polarisation_of_plasmon_and_onset": "across c", "lowest_plasmon_eV": 13.45, "interband_onset_eV": null, "reflectance_percent": {"450 nm": 57, "550 nm": 58, "633 nm": 57, "650 nm": 57}, "permittivity_at_633_nm": {"ε1": 2.5, "ε2": 28}, "dip_in_reflectance": {"wavelength_nm": 740, "reflectance_percent": 55}, "interband_ε2": {"0.5 eV": 50, "0.75 eV": 41, "1 eV": 37, "1.25 eV": 31, "1.5 eV": 26, "2 eV": 27, "3 eV": 20, "5 eV": 8.4}, "colour_CIELAB": {"L*": 81, "a*": 0, "b*": 1, "C*": 1}, "sunlight_absorbed_by_an_opaque_piece_percent": 40, "daylight_through_a_10_nm_film_percent": 17, "width_of_hyperbolic_range_eV": 0.0, "absorption_of_a_small_sphere_in_water_um2_per_um3": {"400 to 700 nm": 11, "700 to 1350 nm": 4.8}, "mean_interband_ε2_from_800_to_2500_nm": 36}, "ground_state": {"method": "r²SCAN", "program": "dft", "energy_above_hull_meV_per_atom": 1, "magnetic_order": "none"}, "notes_on_the_results": {"notes": ["The free electrons' plasma energy is 3.99 eV (4.5 across c and 2.6 along c). The plasmon is given for light polarised across c, where the crystal conducts best. That polarisation's ε₁ first rises through zero at 1.47 eV, but with an ε₂ of 25 that is too damped to count as a plasmon. The lowest zero that is sharp, or has little loss, is the plasmon at 13.45 eV.", "For light polarised across c, the ε₂ of the transitions between bands is already over 1 at 0.3 eV, the lowest energy that is looked at, so no onset is given. A clear window, in which it stays under 1 just above the plasmon, is looked for only where the plasmon lies under 5 eV.", "The absorption of a small sphere of it in water has no strong, clear peak between 0.5 and 5 eV, but rises to 60 μm² per μm³ by 5 eV. The sphere's plasmon needs ε₁ near −3.5 and a small ε₂.", "From 0.56 eV to 1.47 eV, ε₁ is negative for one polarisation and positive for another, and that is the widest of several such stretches. But to count as hyperbolic it has to be larger in size than ε₂ in both, and no such range is 0.05 eV wide. Within that stretch it comes nearest at 0.92 eV, where ε is −9.0 + 38i across c and 9.2 + 41i along c."]}, "run_times": {"this_property": ["r²SCAN single point with independent-particle optics (10 atoms, 294 k-points, 147-point k-mesh for the optics, 138 bands, k·p interpolation between the k-points): 81 s on 4 vCPUs (AMD EPYC)."]}}